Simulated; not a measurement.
{"formula": "C4H7AsO2S2", "space_group": "Fdd2", "property": "electric field gradients and quadrupole couplings", "method": {"name": "r²SCAN+rVV10", "program": "dft", "known_error": "In our tests on 74 crystals, 83 quadrupole couplings of various elements lay typically 10% from the measured ones, and within 25% four times in five, though small ones can be far off."}, "notes": ["The gradients are for atoms at rest. Vzz is the tensor's principal value of largest size. A coupling is the size of eQVzz/h, for the isotope's tabulated quadrupole moment Q (Stone, IAEA, INDC(NDS)-0833, 2021). A site's number counts its element's sites in the structure's order.", "Our tests had no ²H. Where water or a CH₃, NH₃ or NH₄ group turns, a measured coupling is an average, and can be far smaller.", "The remaining notes are on the crystal's structure and ground state.", "In a crystal of molecules, the gap in r²SCAN+rVV10 was typically 35 to 45% narrower than by G₀W₀ in our tests."], "caution": "Some of these results are doubtful; see the notes after them.", "structure": {"cell": {"a": 12.584, "b": 32.722, "c": 6.479}, "sites": [["C", "16b", 0.0008, 0.0594, 0], ["C", "16b", 0.0178, 0.2769, 0.3333], ["C", "16b", 0.081, 0.0794, 0.1445], ["C", "16b", 0.085, 0.3007, 0.4872], ["H", "16b", 0.0232, 0.1578, 0.0528], ["H", "16b", 0.0212, 0.471, 0.5547], ["H", "16b", 0.038, 0.2427, 0.9159], ["H", "16b", 0.0373, 0.0923, 0.2756], ["H", "16b", 0.0709, 0.4221, 0.4911], ["H", "16b", 0.0676, 0.2573, 0.237], ["H", "16b", 0.1284, 0.2781, 0.5797], ["As", "16b", 0.0642, 0.3509, 0.0401], ["O", "16b", 0.0205, 0.3226, 0.6286], ["O", "16b", 0.1219, 0.3635, 0.2913], ["S", "16b", 0.054, 0.0548, 0.7384], ["S", "16b", 0.0641, 0.191, 0.6676]], "relaxed_in": "r²SCAN+rVV10", "starting_structure": "a measured one from the Crystallography Open Database"}, "values": {"sites": {"C1": {"Vzz_1e21_V_per_m2": 2.88, "asymmetry": 0.36}, "C2": {"Vzz_1e21_V_per_m2": 2.72, "asymmetry": 0.28}, "C3": {"Vzz_1e21_V_per_m2": 3.74, "asymmetry": 0.28}, "C4": {"Vzz_1e21_V_per_m2": 3.36, "asymmetry": 0.18}, "H1": {"Vzz_1e21_V_per_m2": 3.65, "asymmetry": 0.15, "isotope": "2H", "quadrupole_coupling_size_MHz": 0.252, "highest_NQR_line_MHz": 0.198}, "H2": {"Vzz_1e21_V_per_m2": 2.83, "asymmetry": 0.02, "isotope": "2H", "quadrupole_coupling_size_MHz": 0.195, "highest_NQR_line_MHz": 0.147}, "H3": {"Vzz_1e21_V_per_m2": 2.69, "asymmetry": 0.05, "isotope": "2H", "quadrupole_coupling_size_MHz": 0.186, "highest_NQR_line_MHz": 0.142}, "H4": {"Vzz_1e21_V_per_m2": 2.57, "asymmetry": 0.05, "isotope": "2H", "quadrupole_coupling_size_MHz": 0.178, "highest_NQR_line_MHz": 0.135}, "H5": {"Vzz_1e21_V_per_m2": 2.73, "asymmetry": 0.05, "isotope": "2H", "quadrupole_coupling_size_MHz": 0.188, "highest_NQR_line_MHz": 0.144}, "H6": {"Vzz_1e21_V_per_m2": 2.72, "asymmetry": 0.06, "isotope": "2H", "quadrupole_coupling_size_MHz": 0.188, "highest_NQR_line_MHz": 0.144}, "H7": {"Vzz_1e21_V_per_m2": 2.58, "asymmetry": 0.06, "isotope": "2H", "quadrupole_coupling_size_MHz": 0.178, "highest_NQR_line_MHz": 0.136}, "As": {"Vzz_1e21_V_per_m2": -26.5, "asymmetry": 0.62, "Vzz_axis": "at 63° to its shortest bond (to O)", "isotope": "75As", "quadrupole_coupling_size_MHz": 199, "highest_NQR_line_MHz": 106}, "O1": {"Vzz_1e21_V_per_m2": -16.8, "asymmetry": 0.89, "isotope": "17O", "quadrupole_coupling_size_MHz": 10.4, "highest_NQR_line_MHz": 2.81}, "O2": {"Vzz_1e21_V_per_m2": 14.8, "asymmetry": 0.94, "isotope": "17O", "quadrupole_coupling_size_MHz": 9.18, "highest_NQR_line_MHz": 2.45}, "S1": {"Vzz_1e21_V_per_m2": -21.7, "asymmetry": 0.64, "isotope": "33S", "quadrupole_coupling_size_MHz": 36.4, "highest_NQR_line_MHz": 19.4}, "S2": {"Vzz_1e21_V_per_m2": -20.2, "asymmetry": 0.65, "isotope": "33S", "quadrupole_coupling_size_MHz": 33.8, "highest_NQR_line_MHz": 18.1}}}, "ground_state": {"method": "r²SCAN+rVV10", "program": "dft", "energy_above_hull_meV_per_atom": 159, "magnetic_order": "none"}, "notes_on_the_results": {"notes": ["By Löwdin's projections, As's p orbital along the axis of Vzz holds 1.13 electrons, and the two across it 0.71 each on average. These counts move charge from anions to cations, so they compare only between sites with like neighbours, and to about 0.03 electron. In our tests such counts followed large changes of a gradient, but not always those of about 10%.", "Where the asymmetry is near 1, Vzz's sign and axis say little."]}, "run_times": {"this_property": ["r²SCAN+rVV10 single point with electric field gradients (64 atoms, 72 k-points): 31 s on 16 vCPUs (AMD EPYC).", "r²SCAN+rVV10 single point (64 atoms, 72 k-points): 29 s on 16 vCPUs (AMD EPYC).", "Together these used 16 vCPU-minutes."]}}